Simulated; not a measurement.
{"formula": "CsRbAu2ZrTe4", "space_group": "P2", "property": "electric field gradients and quadrupole couplings", "method": {"name": "r²SCAN+rVV10", "program": "dft", "known_error": "These runs use's own PAW data, which differ from the ground state's."}, "notes": ["The gradients are for atoms at rest. Vzz is the tensor's principal value of largest size. A coupling is the size of eQVzz/h, for the isotope's tabulated quadrupole moment Q (Stone, IAEA, INDC(NDS)-0833, 2021). A site's number counts its element's sites in the structure's order.", "Spin–orbit coupling is left out, which can move the gradients at and beside Au and Te. In our tests it moved some heavy elements' by next to nothing, and Bi's in Bi₂Se₃ by over half.", "The remaining notes are on the crystal's structure and ground state.", "The gap in r²SCAN+rVV10 is typically 20 to 30% too narrow, by our tests."], "caution": "Some of these results are doubtful; see the notes after them.", "structure": {"cell": {"a": 6.398, "b": 6.394, "c": 8.132, "beta": 112.7}, "sites": [["Cs", "1a", 0, 0, 0], ["Rb", "1c", 0.5, 0.4917, 0], ["Au", "1b", 0, 0.7465, 0.5], ["Au", "1d", 0.5, 0.2453, 0.5], ["Zr", "1d", 0.5, 0.7432, 0.5], ["Te", "2e", 0.1444, 0.4953, 0.2856], ["Te", "2e", 0.3579, 0.9924, 0.7152]], "relaxed_in": "r²SCAN+rVV10", "starting_structure": "a calculated one from the Open Quantum Materials Database"}, "values": {"sites": {"Cs": {"Vzz_1e21_V_per_m2": -3.08, "asymmetry": 0.08, "isotope": "133Cs", "quadrupole_coupling_size_MHz": 0.255, "highest_NQR_line_MHz": 0.055}, "Rb": {"Vzz_1e21_V_per_m2": -1.59, "asymmetry": 0.22, "isotope": "87Rb", "quadrupole_coupling_size_MHz": 5.12, "highest_NQR_line_MHz": 2.58}, "Au1": {"Vzz_1e21_V_per_m2": -8.94, "asymmetry": 0.45, "Vzz_axis": "along a", "isotope": "197Au", "quadrupole_coupling_size_MHz": 118, "highest_NQR_line_MHz": 61.0}, "Au2": {"Vzz_1e21_V_per_m2": -8.87, "asymmetry": 0.46, "Vzz_axis": "along b", "isotope": "197Au", "quadrupole_coupling_size_MHz": 117, "highest_NQR_line_MHz": 60.6}, "Zr": {"Vzz_1e21_V_per_m2": 1.27, "asymmetry": 0.04, "isotope": "91Zr", "quadrupole_coupling_size_MHz": 5.39, "highest_NQR_line_MHz": 1.62}, "Te1": {"Vzz_1e21_V_per_m2": 24.2, "asymmetry": 0.83}, "Te2": {"Vzz_1e21_V_per_m2": 23.7, "asymmetry": 0.85}}}, "ground_state": {"method": "r²SCAN+rVV10", "program": "dft", "energy_above_hull_meV_per_atom": 4, "magnetic_order": "none"}, "notes_on_the_results": {"notes": ["By Löwdin's projections in the DFT code, Au1's d orbitals hold 9.75 electrons, and dxy + dx²−y² − (dxz + dyz)/2 − dz² is +0.03, with z along the axis of Vzz; Au2's d orbitals hold 9.75 electrons, and dxy + dx²−y² − (dxz + dyz)/2 − dz² is +0.03, with z along the axis of Vzz. These counts move charge from anions to cations, so they compare only between sites with like neighbours, and to about 0.03 electron. A positive imbalance makes Vzz more positive, but uneven p orbitals, which aren't counted, often outweigh it.", "The gradient at Au1 and Au2 is less sure than the known error says. Those of linear gold(I) were 11 to 38% too small, and those of square-planar gold(III) up to 1.9 mm/s off, most of all where the measured one is near zero.", "Where the asymmetry is near 1, Vzz's sign and axis say little."]}, "run_times": {"this_property": ["r²SCAN+rVV10 single point with electric field gradients (9 atoms, 126 k-points): 49 s on 4 vCPUs (Intel Xeon).", "r²SCAN+rVV10 single point (9 atoms, 126 k-points): 57 s on 4 vCPUs (AMD EPYC).", "Together these used 7.1 vCPU-minutes."]}}